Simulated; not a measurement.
{"film": "amorphous In–Ga–Zn oxide (In:Ga:Zn = 1:3:6)", "defect": "one added H", "method": "Plane-wave PAW DFT in VASP 6.6.1, with the potentials In_d, Ga_d_GW, Zn, O and H, at 450 eV, in a periodic amorphous cell of about 72 metal atoms, made self-consistent at the one k-point (¼, ¼, ¼). Each run begins with a rough one in PBEsol, which in a charged cell gives a BRMIX warning, as it starts from neutral atoms. Every run is a single point at a structure that r²SCAN relaxed in our DFT code, in a cell that a learned potential had quenched. A defect's structure is a minimum from a search about one site. It needn't be the lowest there, nor its charge the stable one. The cell has one defect for about 100 O, and a uniform background cancels any charge. Its O are matched to the perfect film's by the least movement, which also names any vacant site, and a distance from the defect is from the nearest of that site and its H. r²SCAN and LAK are meta-GGAs, and HSE06 is a screened hybrid. A quadrupole coupling, as NMR sees it, is C_Q = eQV_zz/h, where V_zz is the largest principal value in size of the electric field gradient at the nucleus, with the atoms at rest and no spin. η is that tensor's asymmetry, from 0 to 1, and near 1 the sign of C_Q means little. Q is 2.85783 for ²H, −25.58 for ¹⁷O, 772 for ¹¹⁵In, 107 for ⁷¹Ga and 122 for ⁶⁷Zn, in mb (Pyykkö, Mol. Phys. 116, 1328, 2018), the last good to 8%. The cores are frozen, so their polarisation is left out. The atoms described are any H, any hydroxyl's O, the nearest metal to any H on metal and, where electrons are trapped, the nearby metal or pair of metals whose spheres gain most s electrons in r²SCAN. Beside an H, those must also match the metals that hold the electrons in our DFT code. If that leaves no O or no metal, the most changed one is added, which is that within 4 Å whose 1s level the defect moves most, up or down. In, Ga and Zn count as bonded to O within 2.65, 2.35 and 2.5 Å, and to H within 2.45, 2.2 and 2.25, and H to O within 1.3.", "film's_making": "The film is modelled by 8 cubic, periodic and stoichiometric cells of 154 atoms, with no surface and no hydrogen of their own. A learned potential cooled each from a melt, at 10 K/ps from 1,900 to 700 K, at no pressure. r²SCAN relaxed the cells to zero pressure, though a cube keeps a shear stress of about 1 GPa, and aged them: it put a vacancy (neutral, and +2) or a proton at each O, or a hydride beside each metal atom, relaxed, undid that and relaxed again, and kept any form that was over 0.04 eV lower with no O–O or metal–metal bond. A wider search can still find lower ones. A sputtered or ALD film isn't made so, and its structure may differ.", "known_errors": "Against PySCF's r²SCAN with all electrons in 11 small molecules, the gradients at In, Ga and Zn were on average 10 to 12% too small with the usual potentials, and 2 to 4% with semicore ones, which free the next s and p shells. With either they were about 4% too small at O, and 3% too large at H. In four cells of amorphous InGaZnO₄, semicore potentials raised In's by 10%, Ga's by 9% and Zn's by 4%. No value here is corrected for that. In five defects' cells with the usual potentials, a cutoff of 600 eV or four k-points moved an element's in r²SCAN by under 1% on average. No larger cell was tried, and no second code has repeated a film.", "lab_check": "Against seven measured couplings of Zn, Ga and O in crystalline oxides and hydroxides, r²SCAN's median miss was 20%, which misses our bar of 15%, LAK's 20% and HSE06's 18%. r²SCAN's were 20 to 26% too small at three Ga, 43% at the one Zn, and up to 17% too large at three O. With semicore potentials, which we tried afterwards, its median miss was 18%. We found none at In or H, or in a film.", "series": "Quadrupole couplings: added H atoms in amorphous In–Ga–Zn oxide (In:Ga:Zn = 1:3:6)", "cell": {"name": "cell 5, site 107", "atoms_with_no_defect": "In7 Ga21 Zn42 O84", "side_Å": 12.36, "film's_density_g/cm³": 5.44}, "charge": "+1", "hydrogen_is": "a hydroxyl", "atoms_within_4_Å_of_the_defect_or_described_below,_by_their_numbers_in_this_cell,_xyz_in_Å": "H 154: 0.00 0.00 0.00; O 107: 0.36 0.85 -0.31; O 126: -0.11 -1.86 1.51; Ga 25: 1.66 0.43 -1.74; Ga 13: -1.02 2.13 -0.74; O 88: 0.64 -0.81 -2.55; Zn 31: 0.90 0.90 2.51; O 146: 2.30 -0.23 1.81; O 145: -2.41 1.27 -1.56; In 4: 2.00 -2.35 1.35; O 147: -0.77 1.85 2.87; Zn 65: 0.53 -2.72 -2.14; O 135: 2.06 -2.71 -0.90; O 120: 3.36 0.06 -1.07; O 91: -1.81 2.99 0.67; Zn 39: -2.49 1.67 2.02; O 75: -0.91 -3.40 -0.97; Ga 23: -0.78 -3.48 0.90; Zn 42: 3.53 0.95 0.77; O 123: -3.53 0.19 1.31; O 152: 0.00 3.44 -1.56; O 134: 2.82 2.68 0.27; O 84: 1.89 1.89 -2.86", "nuclei": [{"nucleus": "²H of atom 154", "is": "a hydroxyl's H", "neighbours_(and_how_many_O_each_metal_has)": "nearest O at 0.975 and 2.40 Å; its O has Ga at 1.93 Å (4 O), Ga at 1.98 Å (4 O)", "C_Q_MHz": {"r²SCAN": 0.27, "LAK": 0.27, "HSE06": 0.271}, "η": {"r²SCAN": 0.08, "LAK": 0.09, "HSE06": 0.09}}, {"nucleus": "¹⁷O of atom 107", "is": "a hydroxyl's O", "neighbours_(and_how_many_O_each_metal_has)": "Ga at 1.93 Å (4 O), Ga at 1.98 Å (4 O); H at 0.975 Å", "from_the_defect_Å": 0.98, "in_the_perfect_film": "Ga at 1.83 Å (4 O), Ga at 1.85 Å (4 O), Zn at 2.36 Å (5 O)", "moved_from_there_Å": 0.3, "in_the_perfect_film_in_r²SCAN": {"C_Q_MHz": 6.25, "η": 0.5}, "C_Q_MHz": {"r²SCAN": 6.87, "LAK": 6.77, "HSE06": 6.98}, "η": {"r²SCAN": 0.79, "LAK": 0.87, "HSE06": 0.77}}, {"nucleus": "⁷¹Ga of atom 13", "is": "the most changed metal within 4 Å", "neighbours": "O at 1.83, 1.83, 1.85 and 1.93 Å; nearest metal Ga at 3.01 Å", "from_the_defect_Å": 2.48, "in_the_perfect_film": "O at 1.83, 1.85, 1.86 and 1.89 Å; nearest metal Ga at 3.05 Å", "moved_from_there_Å": 0.14, "in_the_perfect_film_in_r²SCAN": {"C_Q_MHz": -15.9, "η": 0.91}, "C_Q_MHz": {"r²SCAN": 19.1, "LAK": 19.2, "HSE06": 19.8}, "η": {"r²SCAN": 0.56, "LAK": 0.55, "HSE06": 0.57}}], "other_atoms_within_4_Å": {"columns": "the atom (and its neighbours), its distance from the defect in Å, C_Q in MHz in the perfect film in r²SCAN, the same here in r²SCAN, LAK and HSE06, and η here in r²SCAN", "rows": ["O 126 (In2Ga) 2.40 2.90 2.21 2.02 2.30 0.69", "Ga 25 (4 O) 2.44 13.5 20.4 20.7 21.3 0.85", "O 88 (Ga2Zn) 2.75 5.12 5.13 4.74 5.30 0.83", "Zn 31 (4 O, was 5 O) 2.81 -30.5 -26.8 -27.0 -28.1 0.88", "O 146 (InZn3) 2.93 2.07 -1.83 -1.74 -1.92 0.81", "O 145 (Ga2Zn) 3.14 4.72 4.70 4.49 4.82 0.64", "In 4 (6 O) 3.37 115 105 103 113 0.65", "O 147 (Zn4) 3.50 1.16 1.27 1.21 1.27 0.47", "Zn 65 (4 O) 3.51 10.8 12.8 13.0 13.0 0.88", "O 135 (InGaZn2) 3.52 -2.02 -2.04 -1.91 -2.09 0.68", "O 120 (InGaZn2) 3.52 -3.99 -4.25 -4.11 -4.44 0.57", "O 91 (InGaZn2) 3.56 -2.96 3.18 -3.02 3.35 0.98", "Zn 39 (4 O) 3.62 -18.4 -18.2 -18.4 -19.1 0.79", "O 75 (GaZn3) 3.65 -2.92 -2.93 -2.85 -3.03 0.36", "Ga 23 (5 O) 3.68 27.8 26.5 26.9 27.5 0.56", "Zn 42 (4 O) 3.74 -17.9 -18.8 -19.1 -19.8 0.75", "O 123 (GaZn3) 3.77 -2.63 2.71 2.46 2.84 0.85", "O 152 (Ga2Zn) 3.78 5.43 5.39 5.09 5.58 0.77", "O 134 (GaZn2) 3.90 5.42 5.29 4.93 5.47 0.27", "O 84 (GaZn3) 3.91 2.61 2.93 2.82 3.02 0.66"]}, "run_times": ["r²SCAN ground state, with core levels and field gradients, in VASP, 2 runs (154 to 155 atoms): 379 to 549 s each on 16 vCPUs (AMD EPYC, Intel Xeon).", "LAK ground state, with core levels and field gradients, in VASP (155 atoms): 715 s on 16 vCPUs (AMD EPYC).", "HSE06 ground state, with core levels and field gradients, in VASP (155 atoms): 3,508 s on 16 vCPUs (AMD EPYC)."]}